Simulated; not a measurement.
{"formula": "Sb2TeSe2", "space_group": "R-3m", "property": "phonon spectrum", "method": {"name": "harmonic phonons by finite displacements in r²SCAN+rVV10", "program": "Our DFT code for the forces and phonopy 4.13 for the interpolation, with our own scripts for the force constants and sums", "known_error": "In our tests of r²SCAN, 11 of 136 crystals with a measured structure had an imaginary mode, and in 7 crystals whose lowest mode was at 20i to 73i cm⁻¹, VASP's lay within 9 cm⁻¹ of it."}, "notes": ["The force constants are from frozen waves at 8 distinct wavevectors, on a superlattice that is at least 16 Å across.", "The LO–TO splitting is from Born charges and ε∞ found by perturbation theory in our DFT code with r²SCAN.", "The zone's boundary is listed only where a wave doubles the cell.", "The dispersion's lines are in the reciprocal axes of the conventional cell, and run from Γ up to the wave that doubles the primitive cell. A point with * is interpolated, which is least sure for the lowest branches, and can make a real mode imaginary. At ζ = 0 the longitudinal modes have their shift for that direction.", "A negative frequency is an imaginary one.", "Wavevectors q are in the reciprocal axes of the conventional cell.", "The values leave out spin–orbit coupling.", "The remaining notes are on the crystal's structure and ground state.", "Without spin–orbit coupling, a narrow gap in r²SCAN+rVV10 of a compound of Sb, Te, Hg or Tl can be too wide as well as too narrow.", "With spin–orbit coupling a gap in r²SCAN+rVV10 is usually too narrow, so it needn't be nearer the real one than the gap without."], "caution": "Some of these results are doubtful; see the notes after them.", "structure": {"cell": {"a": 4.117, "c": 29.584}, "sites": [["Sb", "6c", 0, 0, 0.403], ["Te", "3a", 0, 0, 0], ["Se", "6c", 0, 0, 0.2131]], "relaxed_in": "r²SCAN+rVV10", "starting_structure": "a calculated one from the Materials Project"}, "values": {"has_imaginary_modes": true, "most_imaginary_frequency_cm-1": -14, "most_imaginary_at": "q = (0, 1/2, 1)", "highest_frequency_cm-1": 195, "optical_frequencies_at_gamma_cm-1": [46, 46, 54, 54, 85, 112, 112, 124, 131, 131, 176, 195], "frequencies_at_zone_boundary_cm-1": {"q = (0, 1/2, 1)": [-14, 45, 70, 73, 74, 76, 85, 91, 99, 117, 121, 123, 124, 160, 176], "q = (1/2, 0, 1/2)": [5, 38, 64, 71, 72, 75, 90, 97, 105, 114, 119, 119, 126, 156, 176], "q = (0, 0, 3/2)": [15, 15, 28, 52, 52, 74, 74, 77, 116, 116, 124, 124, 130, 187, 195]}, "dispersion_cm-1": {"(ζ, 0, 0)": {"ζ = 0": [0, 0, 0, 46, 54, 54, 85, 110, 112, 124, 131, 131, 166, 176, 195], "ζ = 3/8*": [40, 43, 57, 62, 69, 72, 84, 97, 101, 101, 118, 126, 134, 161, 177], "ζ = 3/4": [33, 36, 44, 52, 62, 71, 79, 86, 106, 112, 118, 133, 152, 170, 178], "ζ = 9/8*": [21, 24, 40, 53, 64, 72, 77, 89, 112, 114, 121, 136, 150, 182, 189], "ζ = 3/2": [-14, 45, 70, 73, 74, 76, 85, 91, 99, 117, 121, 123, 124, 160, 176]}, "(ζ, ζ, 0)": {"ζ = 0": [0, 0, 0, 46, 54, 54, 85, 110, 112, 124, 131, 131, 166, 176, 195], "ζ = 1/6*": [20, 42, 43, 62, 68, 76, 79, 88, 103, 110, 112, 131, 155, 162, 172], "ζ = 1/4": [30, 33, 55, 73, 76, 79, 85, 92, 105, 118, 123, 127, 138, 156, 161], "ζ = 1/3*": [1, 49, 49, 82, 82, 85, 89, 90, 96, 124, 127, 132, 134, 156, 156], "ζ = 1/2": [-14, 45, 70, 73, 74, 76, 85, 91, 99, 117, 121, 123, 124, 160, 176]}, "(0, 0, ζ)": {"ζ = 0": [0, 0, 0, 46, 46, 54, 54, 85, 112, 112, 129, 131, 131, 185, 195], "ζ = 3/8*": [7, 7, 10, 49, 49, 55, 55, 84, 112, 112, 129, 130, 130, 185, 195], "ζ = 3/4*": [11, 11, 19, 52, 52, 62, 62, 81, 113, 113, 128, 128, 130, 186, 195], "ζ = 9/8*": [14, 14, 25, 52, 52, 71, 71, 78, 115, 115, 125, 125, 130, 186, 195], "ζ = 3/2": [15, 15, 28, 52, 52, 74, 74, 77, 116, 116, 124, 124, 130, 187, 195]}}, "density_of_states": {"bin_width_cm-1": 10, "percent_of_modes": [0, 1, 4, 5, 5, 6, 7, 12, 10, 6, 7, 7, 9, 5, 1, 5, 4, 5, 1, 0], "percent_imaginary": 0.1}, "mean_frequency_cm-1": null, "zero_point_energy_meV_per_atom": null, "vibrational_entropy_J_per_K_mol_atoms": null, "isochoric_heat_capacity_J_per_K_mol_atoms": null}, "ground_state": {"method": "r²SCAN+rVV10", "program": "our DFT code", "energy_above_hull_meV_per_atom": 47, "magnetic_order": "none"}, "notes_on_the_results": {"notes": ["There are imaginary modes at 1 of the 8 wavevectors that were calculated. The lowest calculated mode is 14i cm⁻¹ at q = (0, 1/2, 1). It has 95% of its kinetic energy on Sb, and moves the atoms mostly along c. Sb moves furthest. So the crystal would probably distort at 0 K, unless zero-point motion prevents it. Heat can make such a structure stable, which harmonic phonons can't show.", "The optical frequencies at Γ are without the shift of the longitudinal modes, which takes none above the highest.", "The sums over the modes don't count as values, since they need every mode to be real. With every imaginary mode, which is 0.1% of all, taken as a real one of the same size, the sums over the zone give a mean frequency of 96 cm⁻¹, a zero-point energy of 17.9 meV per atom, and at 298 K an entropy of 47.3 and a heat capacity of 24.4 J/(K·mol of atoms).", "The remaining notes are on the crystal's structure and ground state.", "Another structure of this formula, one from the Materials Project in space group R3m, lies 38 meV per atom below the crystal."]}, "run_times": {"this_property": ["Our DFT code, r²SCAN+rVV10 single point (5 atoms, 512 k-points): 10 s on 4 vCPUs (AMD EPYC).", "Our DFT code, r²SCAN+rVV10 single point, 39 runs: from 14 s (5 atoms, 512 k-points) to 2.1 min (20 atoms, 128 k-points) on 16 vCPUs (AMD EPYC), summing to 32 min.", "Our DFT code, r²SCAN DFPT permittivity and Born charges with their ground state (5 atoms, 338 k-points, 3,136-point k-mesh for the density and further k-points of its own for the field's response): 43 s on 16 vCPUs (AMD EPYC).", "phonopy, phonon spectrum and thermal properties from given force constants (5 atoms): 1 s on 4 vCPUs (Intel Xeon).", "phonopy, phonon density of states from given force constants (5 atoms): 1 s on 4 vCPUs (Intel Xeon).", "phonopy, phonon dispersion from given force constants (5 atoms): 1 s on 4 vCPUs (Intel Xeon).", "Together these used 8.8 vCPU-hours."]}}